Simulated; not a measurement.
{"formula": "Sc6CoTe2", "space_group": "P-62m", "property": "magnetic moments under pressure", "method": {"name": "r²SCAN, from cells of slightly less and more volume with the shape and atoms relaxed, at 0 K", "program": "dft", "known_error": "In our tests of r²SCAN on three strongly magnetic metals, the net moment's fall with pressure was within 12% of the measured one in two of them, but three times too small in YFe₂, and in 29 crystals whose d ln m/d ln V was 1 or more, another meta-GGA found no magnetic order in half, and typically differed by a factor of two in the rest."}, "notes": ["The values leave out spin–orbit coupling.", "The remaining notes are on the crystal's structure and ground state.", "r²SCAN can give a metal moments that are too large, or that the real one lacks, and can choose the wrong order."], "caution": "Some of these results are doubtful; see the notes after them.", "values": {"log_moment_slope_with_log_volume": 2.29, "hydrostatic_bulk_modulus_GPa": 73.1}, "structure": {"cell": {"a": 7.714, "c": 3.793}, "sites": [["Sc", "3f", 0.3906, 0, 0], ["Sc", "3g", 0.7663, 0, 0.5], ["Co", "1a", 0, 0, 0], ["Te", "2d", "1/3", "2/3", 0.5]], "relaxed_in": "r²SCAN", "starting_structure": "a calculated one from the Materials Project"}, "ground_state": {"method": "r²SCAN", "program": "dft", "energy_above_hull_meV_per_atom": 0, "magnetic_order": "antiferromagnetic"}, "notes_on_the_results": {"notes": ["With 2% less and more volume (steps of 0.02 in ln V), and the shape and atoms relaxed, in the same magnetic order, the pressure changes by +1.53 and −1.40 GPa, which is a bulk modulus of 73.1 GPa. Each 1% of volume changes a by 0.30% and c by 0.40%.", "The integral of the spin density's size, which is 0.34 μB per atom, changes by −5.10% when squeezed and by +4.07% when stretched, so d ln m/d ln V is 2.29.", "Its elastic constants didn't settle whether the structure is mechanically stable, and these results are for it with its symmetry kept.", "The remaining notes are on the crystal's structure and ground state.", "In its magnetic order, a distortion shifts atoms by up to 0.07 Å, which is averaged out in the structure that is given."]}, "run_times": {"this_property": ["r²SCAN relaxation in a fixed cell, 5 runs (36 atoms, 196 k-points, spin-polarised): from 2.7 min (1 step) to 6.0 min (4 steps) on 16 vCPUs (AMD EPYC), summing to 25 min."]}}